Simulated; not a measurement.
{"step": "Sc(MeCp)2* → Sc(MeCp)* + (MeCp)*", "abbreviations": {"MeCp": "methylcyclopentadienyl, C6H7"}, "face": "Al₃Sc(111)", "about": "Part of a network of reactions for the thermal atomic layer deposition of Al3Sc on itself. The slab was cut from the crystal at rev-vdW-DF2's lattice (a = 4.094 Å), and is 7.3 Å thick, with its lowest 50% of atoms held and Al and Sc outermost. In rev-vdW-DF2 it had the lowest surface energy of 9 endings of 5 low-index faces that aren't polar, each in its smallest cell, at chemical potentials midway between those of the film's equilibria with its two neighbouring solids. In rev-vdW-DF2's tests of this slab with Cl, CO and an adatom, a finer k-mesh than the energies' moved an energy of adsorption by up to 0.03 eV (2.3%), a wider cell (where the site was the same) by 0.04 eV (2.8%), and more held layers by 0.11 eV (7.6%), where the percentages are of those energies' mean size.", "method": "Plane-wave PAW DFT in our DFT code. rev-vdW-DF2 made the structures and vibrations, from starts that learned potentials proposed, and r²SCAN+rVV10, optB88-vdW and RPBE are single points on those structures. optB88-vdW is close kin to rev-vdW-DF2, so their agreement shows little, and RPBE has no dispersion, so it binds large fragments too weakly. A star marks what is adsorbed. Each fragment is alone in its cell on a clean face, where a film that grows is crowded and rough. Energies are electronic, with no zero-point energy unless they say so. The slab is Al84Sc28, with its lowest 56 atoms held, in a cell of 2.03 nm² by 27.5 Å, with a dipole correction. Its k-mesh is 2×2 shifted for structures and 2×2 shifted for energies, which are extrapolated from a Gaussian smearing of 0.2 eV. Each energy had a search for lower electronic states. rev-vdW-DF2's also tested for a magnet, and the other methods have spin only where it found one. Wavenumbers are with the slab held still, so by the reduced mass the stretch of a bond to one of its atoms is too low, by up to about half where that atom is much the lighter. Reactants and products are each at their lowest found, and apart, from runs that aren't among those timed here. Atoms count as bonded within 1.22 times the sum of their covalent radii plus 0.1 Å, and hollows of different stacking aren't told apart.", "search": "The learned potential PET-MAD began 32 scans, and refined the lowest, which it also tried at 24 other places. Another learned potential climbed from 32 copies of the lowest tops. DFT tried 3 of the lowest paths, and a lower one may exist. Moves between sites and conformers are taken to be faster than the step. One calculator jumped between all these structures, which is the likely cause of any warning on its trajectory's energy.", "known_errors": ["Against 15 barriers of small molecules on Ru, Rh, Ir and NiAl, derived from measurements (three are those of functionals that match molecular beams, one of them RPBE), the mean absolute error was 0.41 eV (46% of the mean size) in rev-vdW-DF2, 0.50 (55%) in r²SCAN+rVV10, 0.35 (39%) in optB88-vdW and 0.16 (18%) in RPBE. On average rev-vdW-DF2 put the 7 from the gas 0.56 eV (77%) too low, the 5 splittings on the surface 0.29 eV (31%) too low and the 3 recombinations 0.28 eV (22%) too high. In rev-vdW-DF2, 29 differences between them of over 0.2 eV (0.87 on average) were 58% off, and 86% had the right sign. So rev-vdW-DF2 missed our pass mark (0.2 eV and 25%, with differences under 50% off and 85% right in sign). RPBE met it. Trends between faces are barely tested. No measured case had a halogen, a precursor or a large ligand, or was on Mo or a silicide.", "In all 26 whole reactions that were checked against tabulated enthalpies (of metal halides, carbonyls and RuO₄), all four methods put the way from the gaseous precursor to the film too far uphill, by a mean 1.6 to 1.9 eV a molecule (47% to 57% of the mean size). Their spread doesn't show this error, and how it's shared among the steps is unknown.", "A random 162 steps were searched again on PET-MAD alone, about three times as hard and from another seed. In rev-vdW-DF2 its top was over 0.1 eV lower (about 14% of a typical barrier) in 24, and that much higher in 11. Only 10 of the lower ones were converged saddles that lead to the products, and those were at most 0.5 eV lower.", "As a test of the program alone, VASP made r²SCAN+rVV10 single points on the same structures for 1099 steps of smaller fragments without spin. Its barriers differed from our DFT code's by a mean 0.004 eV (0.6% of their mean size), and by at most 0.03."], "outcome": "The top is a saddle that was converged on DFT's forces, with a negative curvature along its mode. DFT relaxations from its two sides gave the structures before and after it. Those could stop at 0.05 eV/Å, so either may be a shelf and no true minimum. It's the highest point of a path of several stages, not all of which DFT followed.", "top_above_the_reactants_eV": {"rev-vdW-DF2": 0.54, "r²SCAN+rVV10": 0.64, "optB88-vdW": 0.54, "RPBE": 0.35, "range": "0.29 eV, 56% of their mean size (0.10 eV without RPBE)"}, "reaction_energy_eV": {"rev-vdW-DF2": -0.1, "r²SCAN+rVV10": -0.1, "optB88-vdW": -0.07, "RPBE": -0.3, "range": "0.23 eV, 161% of their mean size (0.03 eV without RPBE)", "signs": "agree"}, "rates": {"about": "By transition-state theory, at kT/h over the highest in free energy of the top and the two sides, with no tunnelling, diffusion or count of equivalent paths. Where two fragments meet, a constant is per site, and is to be multiplied by both coverages. The adsorbate's atoms vibrate harmonically on a rigid slab, with imaginary modes and those under 50 cm⁻¹ raised to that, which understates the entropy of what is loosely bound.", "°C": [200, 300, 400], "forward": {"rev-vdW-DF2_zero_point_change_to_the_top_eV": 0.0, "rev-vdW-DF2_prefactor_over_the_top_at_300_°C_per_s": "1.6e+13", "log10_rate_constant_per_s": {"rev-vdW-DF2": [7.4, 8.4, 9.1], "r²SCAN+rVV10": [6.4, 7.6, 8.4], "optB88-vdW": [7.5, 8.5, 9.2], "RPBE": [9.4, 10.1, 10.6], "range": [3.0, 2.5, 2.2], "range_without_RPBE": [1.1, 0.9, 0.8]}}, "backward": {"rev-vdW-DF2_zero_point_change_to_the_top_eV": 0.0, "rev-vdW-DF2_prefactor_over_the_top_at_300_°C_per_s": "5.2e+12", "log10_rate_constant_per_s": {"rev-vdW-DF2": [5.9, 7.1, 7.9], "r²SCAN+rVV10": [4.8, 6.2, 7.2], "optB88-vdW": [6.2, 7.4, 8.2], "RPBE": [5.7, 7.0, 7.8], "range": [1.4, 1.2, 1.0], "range_without_RPBE": [1.4, 1.2, 1.0]}}}, "in_rev-vdW-DF2": {"apart": {"Sc(MeCp)2*": "Sc to 3 Al and 1 Sc; C to 1 Sc (×5)", "Sc(MeCp)*": "Sc to 3 Al", "(MeCp)*": "C to 1 Sc (×5)"}, "along_the_path": {"before": {"eV_against_the_top_on_the_structures_mesh": -0.54, "parting_Sc1–C7_Å": 2.66, "bonded": "Sc to 3 Al and 1 Sc; C to 1 Sc (×5)"}, "top": {"eV_against_the_top_on_the_structures_mesh": 0.0, "parting_Sc1–C7_Å": 4.23, "bonded": "Sc to 2 Al and 1 Sc; C to 1 Sc (×5)"}, "after": {"eV_against_the_top_on_the_structures_mesh": -0.61, "parting_Sc1–C7_Å": 5.64, "bonded": "Sc to 3 Al; C to 1 Sc (×5)"}}, "at_the_top": {"bonds_to_the_slab_Å": {"Sc1–Al(s)": [2.61, 3.32], "Sc1–Sc(s)": [3.5], "C6–Sc(s)": [2.61], "C7–Sc(s)": [2.54], "C9–Sc(s)": [2.51], "C11–Sc(s)": [2.53], "C13–Sc(s)": [2.58]}, "own_bonds_Å": {"C2–C6": 1.5, "C6–C7": 1.42, "C7–C9": 1.42, "C9–C11": 1.42, "C6–C13": 1.42, "C11–C13": 1.43, "Sc1–C19": 2.48, "C15–C19": 1.5, "Sc1–C20": 2.45, "C19–C20": 1.42, "Sc1–C22": 2.43, "C20–C22": 1.42, "Sc1–C24": 2.42, "C22–C24": 1.42, "Sc1–C26": 2.45, "C19–C26": 1.42, "C24–C26": 1.42}, "bader_charge_e": 0.16, "bader_charges_e": {"Sc1": 1.4, "C2": 0.02, "C6": -0.11, "C7": -0.16, "C9": -0.17, "C11": -0.2, "C13": -0.18, "C15": 0.01, "C19": -0.13, "C20": -0.17, "C22": -0.17, "C24": -0.18, "C26": -0.17}, "work_function_eV": {"clean": 4.43, "with_it": 3.95}, "d_band_centre_of_the_bonded_atoms_when_clean_eV": 1.96, "largest_move_of_a_slab_atom_Å": 0.56, "wavenumbers_cm-1": "43i 37 41 49 56 58 72 86 129 137 152 168 181 217 252 276 305 321 325 338 383 589 591 597 606 624 624 754 763 767 768 812 822 825 838 854 860 920 920 959 959 1004 1005 1015 1023 1030 1037 1048 1052 1216 1221 1223 1229 1332 1338 1354 1355 1364 1372 1382 1394 1420 1421 1442 1448 1468 1476 2876 2915 2951 2967 2991 2995 3096 3113 3114 3118 3119 3129 3130 3139", "structure_Å": "Sc1 0.00 0.00 2.08; C2 5.96 1.14 3.15; H3 6.91 1.41 2.67; H4 5.22 1.93 2.92; H5 6.12 1.15 4.24; C6 5.47 -0.21 2.72; C7 4.13 -0.66 2.75; H8 3.27 -0.03 2.96; C9 4.11 -2.07 2.58; H10 3.24 -2.72 2.64; C11 5.45 -2.50 2.41; H12 5.79 -3.54 2.38; C13 6.29 -1.35 2.49; H14 7.38 -1.36 2.52; C15 -0.69 -3.20 3.37; H16 0.24 -3.64 2.99; H17 -1.02 -3.80 4.24; H18 -1.47 -3.33 2.60; C19 -0.51 -1.76 3.74; C20 -1.53 -0.78 3.82; H21 -2.58 -0.94 3.57; C22 -0.96 0.44 4.26; H23 -1.49 1.38 4.42; C24 0.43 0.23 4.45; H25 1.16 0.97 4.79; C26 0.71 -1.13 4.13; H27 1.68 -1.62 4.18; Sc(s) 0.39 2.63 -0.20; Al(s) -0.27 -0.18 -0.51; Al(s) 2.53 0.78 0.07; Sc(s) 4.85 -1.15 0.37"}}, "notes": ["Whatever has over nine atoms other than H is in a wider cell than the rest. Each energy is taken against its own cell's clean slab."], "run_times": ["a search for a fragment's poses with the learned potential PET-MAD (139 atoms): 2,010 s on 16 vCPUs (AMD EPYC).", "a search for a step's saddles with the learned potential PET-MAD (139 atoms): 5,392 s on 16 vCPUs (AMD EPYC).", "rev-vdW-DF2 search for a saddle and its ends in our DFT code, with the learned potential PET-MAD choosing the steps (139 atoms): 2,484 s on 16 vCPUs (AMD EPYC).", "rev-vdW-DF2 relaxation of a slab in our DFT code (112 atoms): 53 s on 16 vCPUs (AMD EPYC).", "rev-vdW-DF2 single point on a slab in our DFT code, with a search for lower electronic states, 3 runs (112 to 139 atoms): 47 to 405 s each on 16 vCPUs (AMD EPYC).", "r²SCAN+rVV10 single point on a slab in our DFT code, with a search for lower electronic states, 2 runs (112 to 139 atoms): 123 to 153 s each on 16 vCPUs (AMD EPYC).", "optB88-vdW single point on a slab in our DFT code, with a search for lower electronic states, 2 runs (112 to 139 atoms): 37 to 45 s each on 16 vCPUs (AMD EPYC).", "RPBE single point on a slab in our DFT code, with a search for lower electronic states, 2 runs (112 to 139 atoms): 27 to 37 s each on 16 vCPUs (AMD EPYC).", "searches for saddles and their ends with a learned potential, and not DFT (139 atoms): 37 s on one shared H100.", "rev-vdW-DF2 force constants of an adsorbate by finite differences in our DFT code, 5 runs (139 atoms): 683 to 852 s each on 16 vCPUs (AMD EPYC)."]}